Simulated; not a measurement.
{"formula": "Zn2Sn2AsP3", "space_group": "C2", "property": "point defect", "of": {"defect": "Li on Zn's site"}, "method": {"name": "HSE06 supercell at one k-point, with the atoms held where r²SCAN left them after a search in PBEsol, and corrected for its size", "program": "VASP 6.6.1, with our DFT code for the band gap and the permittivities, and pydefect 0.10.1 for the correction"}, "notes": ["Charges from +1 to −1 were calculated, in a supercell of 48 atoms whose images lie 10.7 Å apart. There, at one mean-value k-point, away from Γ, VASP relaxed seven defect structures with PBEsol, and then, with r²SCAN, the best at each charge that the defect held. A relaxation stops, often at its first step in the second functional, once it is predicted to gain under 4 meV more in the first or 8 meV in the second, and that gain is counted. One that runs out of steps may have up to 50 meV left. The size correction (after Kumagai and Oba) uses a static permittivity of 13.2 to 13.7 by axis.", "Only the nearest neighbours are listed, so longer bonds may be left out.", "A shallow level's depth isn't the hybrid's own, since the model takes its mass and permittivity from the study in r²SCAN."], "caution": "Some of these results are doubtful; see the notes after them.", "structure": {"cell": {"a": 12.781, "b": 5.695, "c": 5.71, "beta": 116.55}, "sites": [["Zn", "4c", 0.1293, 0, 0.8695], ["Sn", "4c", 0.1256, 0.512, 0.379], ["As", "2a", 0, 0.229, 0], ["P", "2b", 0, 0.7797, 0.5], ["P", "4c", 0.2501, 0.2582, 0.7693]], "relaxed_in": "r²SCAN", "starting_structure": "a calculated one from the Open Quantum Materials Database"}, "values": {"host_band_gap_eV": 1.39, "stable_charges": [0, -1], "transition_levels": [{"charges": "0/-1", "above_valence_band_eV": 0.02, "below_conduction_band_eV": 1.37, "kind": "shallow acceptor"}]}, "ground_state": {"method": "r²SCAN", "program": "our DFT code", "energy_above_hull_meV_per_atom": 3, "magnetic_order": "none"}, "notes_on_the_results": {"notes": ["VASP then ran HSE06 on two of the defect's structures and on the perfect cell, with the atoms held. Those are the states that were stable in r²SCAN or might become so, and the hybrid hasn't tested any other charge. The valence-band top is the perfect cell's highest level, moved by r²SCAN's step from its k-point to the true top, and the gap of 1.4 eV is HSE06's by our DFT code. These values leave out spin–orbit coupling, which narrows the ground state's gap by 0.04 eV.", "As the Fermi level rises through the gap, the defect's charge goes from 0 to −1. (0/−1) is shallow: no deeper state of its hole was found, and a hydrogen-like model with a calculated band mass of 0.31 free-electron masses binds it by roughly 0.023 eV. No positive state was found to be stable in the gap.", "Counting from the valence-band top, the study from r²SCAN's energies, in the same gap, has (0/−1) shallow, about 0.023 eV from the valence-band top by a hydrogen-like model.", "At a charge of −1, it has 3 P at 2.40 Å and 1 As at 2.47 Å, where Zn had 3 P at 2.38 Å and 1 As at 2.47 Å.", "In HSE06 some of the charge is in a band at a charge of 0, so that state is left out.", "These further numbers aren't settled. A state at a charge of 0 isn't counted, since some of the charge is in a band. If it is counted, then by HSE06's own states, at 0 and −1, (0/−1) lies 0.12 eV above the valence-band top. The energy of so spread a hole depends on the cell. At its one k-point, the perfect crystal's highest filled level lies 0.16 eV below the valence-band top, and the hole gains up to 0.12 eV by exchange with itself.", "The remaining notes are on the crystal's structure and ground state.", "At its size, the gap in r²SCAN is typically 20 to 40% too narrow, by our tests, and can be under half the real one."], "on_the_method": {"known_error": "Only two deep acceptors' levels were checked, which were 0.06 and 0.13 eV deeper than measured."}}, "run_times": {"this_property": ["Our DFT code, r²SCAN single point (8 atoms, 48 k-points): 13 s on 4 vCPUs (Intel Xeon Platinum 8488C).", "Our DFT code, HSE06 single point with band energies (8 atoms, 75 k-points, bands at 3 k-points): 86 s on 16 vCPUs (Intel Xeon).", "Our DFT code, r²SCAN single point with band energies (8 atoms, 5×5×5 k-mesh, bands at 4 k-points): 14 s on 4 vCPUs (Intel Xeon).", "Our DFT code, r²SCAN DFPT Γ-point phonons, permittivity and Born charges with their ground state (8 atoms, 128 k-points, 9×9×9 k-mesh for the density and further k-points of its own for the field's response): 2.2 min on 16 vCPUs (AMD EPYC).", "pydefect, finite-size charge corrections, 7 runs: 2 to 3 s each on 4 vCPUs (AMD EPYC), summing to 15 s.", "Its runs, timed or not, include those on the perfect crystal, and the semilocal search for the defect's structures."]}}